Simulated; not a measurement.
{"property": "capture of carriers at a defect's level", "host": "tetragonal SrTiO₃", "formula": "SrTiO3", "space_group": "I4/mcm", "defect": "Re on a site of Ti", "symbol": "Re_Ti", "level": "(+1/0)", "series": ["Capture at the levels of Re_Ti in tetragonal SrTiO₃", "Capture at the (+1/0) level of Re_Ti in tetragonal SrTiO₃, alone and with a neighbouring defect", "Capture at the (+1/0) level of defects on a site of Ti in tetragonal SrTiO₃", "Capture at the (+1/0) level of Re on a cation's site, in several hosts"], "method": "Every value is calculated by DFT, and not measured, in our plane-wave PAW DFT code. Each is under its method's name: the screened hybrid HSE06; DD-r²SCAN, which is r²SCAN with a share of 1/ε∞ = 0.177 of unscreened exact exchange; the middle-range hybrid HISS; or plain r²SCAN, whose gap is too narrow. The cell has 130 sites, on r²SCAN's lattice, with one mean-value k-point and smooth cutoffs centred on 510 eV (HSE06 and HISS) and 540 eV (DD-r²SCAN and r²SCAN). Each charge's start came from a search of many sites, shapes and spins in r²SCAN and HSE06. HSE06 relaxed those starts. To find two states that a downhill path joins, one charge's structure is then given the other charge and relaxed. Each method relaxed both states at those spins, and followed each along the line through the minima, with closed shells kept unpolarised. Lower electronic states were searched for at both minima's structures, and not at the other points. The points take a looser SCF tolerance than the default, which moved a test's energy by under 0.2 meV. Where the carrier leaves its orbital on the defect, the difference of the two curves is extended as a straight line. Levels have Kumagai and Oba's correction (Phys. Rev. B 89, 195205), and count from that method's own band edges. The ions beyond the cell are added, as a second vibration that a point charge displaces, to the relaxation energies, Huang–Rhys factors, light, barriers and cross-sections. Cross-sections follow Alkauskas, Yan and Van de Walle (Phys. Rev. B 90, 075202), on each method's anharmonic curves. All take HSE06's electron–phonon coupling with the bands within 26 meV of the edge, uncorrected for the cell's charge, and a point charge's Sommerfeld factor at HSE06's harmonic mean mass. That analysis is by our own code. There is no spin–orbit coupling, dispersion term, vibrational entropy or narrowing of the gap by vibrations.", "lab_check": {"result": "This kind missed most of the marks that were set before it was compared with measurements. Only its levels passed. The figures are HSE06's, mostly for Si, Ge and GaN, and no gate oxide or silicon nitride was checked.", "levels": "Passed in HSE06 and DD-r²SCAN, and missed in the other two. 55 of 57 were found, and missed by 0.13 eV on average (10% of the gap), and by up to 0.67. DD-r²SCAN's missed by 0.13, HISS's by 0.18 and r²SCAN's by 0.28. Differences within a host missed by 0.14 eV, which is 90% of their mean size, though those over 0.2 eV had the right sign in 93% of pairs. The only three in oxides (Ga₂O₃ and ZnO) were all about 0.4 eV too shallow (34 to 71% of their depth). HSE06's gaps of GaN and AlN are 8% too narrow, and the other hybrids' 5 to 16% too wide. Oxides' gaps may be further off.", "relaxation_energies": "Missed. 20 were too large by 0.17 eV on average (53% of the measured mean), as an offset and not a factor, and the other hybrids' were larger still. In GaN about 0.07 eV of that comes from how the measured ones are defined. Changes within a host were good to 28%, and those over 0.1 eV had the right sign in 96% of pairs. Ten phonon energies were 37% too low, largely as they leave out the ions beyond the cell.", "light": "Missed. All 16 energies were too low, by 0.45 eV on average (17%; DD-r²SCAN's missed by 12% and HISS's by 11%) and by up to 1.3 in ZnO, though changes over 0.2 eV within a host all had the right sign. Ten widths in GaN were within 11% on average, but their order was unreliable.", "cross_sections": "Missed badly. 30 of 44 got a value. The 16 that release under three times their relaxation energy were off by a median factor of 10, and by up to 10⁵. The other 14 were off by a median factor of about 6,000, and by up to 10¹⁰ or more, nearly all too low, as were all 7 at attractive centres.", "barriers": "Missed. The cross-sections' own had a value for only 11, which missed by 0.02 eV on average, or as much as their size. Of the 16 classical barriers on the curves, 8 were under 0.1 eV, and the rest were 0.12 to 2.3 eV. So a high barrier or a small cross-section here doesn't show that the real capture is slow."}, "known_error": "A random sample, of 69 levels of 25 defects, was repeated in HSE06 in a cell about twice as large, at one k-point. In gaps over 2 eV the levels moved by 0.3% of the gap on average, the relaxation energies by 1.5% of their mean and the barriers by 5% of theirs. In narrower gaps those were 1.3%, 7% and 27%, the last mostly in a few cases. Cross-sections typically moved under twofold, but at worst by over 10⁵ (in Ge). By the later, fuller set of those repeats, about one in nine distances between the minima, and one in seven Huang–Rhys factors, moved by 10% or more. Searching 26 crossings in all coordinates changed their barriers by about 20% of their mean, and lowered 5 by over 0.1 eV. In a small cell, VASP's HSE06 repeated 172 sums of the two relaxation energies to 0.3% of their mean in the wider gaps, and to 0.5% in the narrower. In one more it ended in another electronic state, and was 55% higher. A barrier that rests on an extended curve is rough. Searching 47 defects again, with three times the random moves, found a state that was over 0.1 eV lower at 5 of their 154 stable charges (3%), all in oxides.", "definitions": "Q is the mass-weighted distance along the straight line from the higher charge's minimum (x = 0) to the lower's (x = 1). A charge's relaxation energy is its energy at the other's structure above its own minimum. Its phonon energy is from the cell's curvature along Q about that minimum, and its Huang–Rhys factor counts the phonons in its relaxation. A barrier on the curves is the least classical energy at which the two states meet, with the carrier at its band's edge. Tunnelling or a crossing off the line can make a real activation energy far lower, and a repulsive centre's field adds to it. Marcus's is (released − λ)²/4λ, for the mean relaxation energy λ, where the two are within twofold. A capture is inverted if it releases more than the final charge's relaxation energy. Light's energies are vertical ones, between the level and that band's edge. They're given where they lie in the gap and both charges keep the carrier on the defect, and don't show that it glows. A width is at half height, for a Gaussian. It takes one vibration along the line for all those in the cell, and so is narrower than they would give wherever soft and stiff ones both take part. A cross-section is for direct capture by many phonons alone, into one final structure, and is the coefficient over √(3kT/m), with the density-of-states mass. It leaves out capture through excited or hydrogen-like states, other vibrations, Auger capture and light, so a real one can be far larger. The carrier is taken to be in its band, though many oxides trap holes by themselves. A host's atom between the sites, with an empty site beside it, has sometimes just swung aside by about 1 Å, with its bonds whole. A small v is a vacancy.", "notes_with_values_in_HSE06_unless_they_name_another_method": ["This host has a very soft polar vibration, so its values depend more than most on the cell and the lattice.", "Some of these results are doubtful; see the notes after them."], "band_gap_eV": {"HSE06": 3.35, "DD-r²SCAN": 3.75, "HISS": 4.06, "r²SCAN": 2.3}, "level_above_valence_band_eV": {"HSE06": 2.47, "DD-r²SCAN": 2.6, "HISS": 2.84, "r²SCAN": 1.85}, "distance_between_the_minima_u½Å": {"HSE06": 1.45, "DD-r²SCAN": 1.61, "HISS": 1.57, "r²SCAN": 1.35}, "longest_move_of_an_atom_Å": {"HSE06": 0.08, "DD-r²SCAN": 0.08, "HISS": 0.09, "r²SCAN": 0.06}, "part_of_each_relaxation_energy_from_ions_beyond_the_cell_eV": 0.31, "states": [{"charge": 1, "net_spin_μB": 2, "structure_in_HSE06": "One Re lies on a 6-fold site of Ti, with 6 O at 1.91 to 2.00 Å.", "relaxation_energy_eV": {"HSE06": 0.91, "DD-r²SCAN": 0.92, "HISS": 1.05, "r²SCAN": 0.7}, "phonon_energy_meV": {"HSE06": 49, "DD-r²SCAN": 45, "HISS": 50, "r²SCAN": 43}, "Huang_Rhys_factor": {"HSE06": 16.0, "DD-r²SCAN": 17.0, "HISS": 18.0, "r²SCAN": 12.0}}, {"charge": 0, "net_spin_μB": 3, "structure_in_HSE06": "One Re lies on a 6-fold site of Ti, with 6 O at 1.98 to 2.00 Å.", "relaxation_energy_eV": {"HSE06": 0.87, "DD-r²SCAN": 0.88, "HISS": 1.02, "r²SCAN": 0.64}, "phonon_energy_meV": {"HSE06": 49, "DD-r²SCAN": 45, "HISS": 50, "r²SCAN": 41}, "Huang_Rhys_factor": {"HSE06": 15.0, "DD-r²SCAN": 16.0, "HISS": 17.0, "r²SCAN": 11.0}}], "electron_capture": {"reaction": "Re_Ti(+1) + e⁻ → Re_Ti(0)", "centre": "attractive", "energy_released_eV": {"HSE06": 0.88, "DD-r²SCAN": 1.15, "HISS": 1.22, "r²SCAN": 0.45}, "barrier_on_the_curves_eV": {"HSE06": 0.0, "DD-r²SCAN": 0.02, "HISS": 0.01, "r²SCAN": 0.02}, "Marcus's_barrier_eV": {"HSE06": 0.0, "DD-r²SCAN": 0.02, "HISS": 0.01, "r²SCAN": 0.02}, "emitted_light_eV": {"DD-r²SCAN": 0.26, "HISS": 0.2}, "absorbed_light_that_frees_the_carrier_eV": {"HSE06": 1.79, "DD-r²SCAN": 2.07, "HISS": 2.27, "r²SCAN": 1.15}, "doubts_on_the_cross_section": "The coupling was taken at a minimum beyond the stretch over which the curves follow one orbital, so it may be another orbital's. The coupling is that of one of several orbitals of nearly the same energy, so the carrier's own may differ.", "direct_multiphonon_cross_section_at_300_K_cm²": {"HSE06": 1.6e-14, "DD-r²SCAN": 1.2e-14, "HISS": 1.4e-14, "r²SCAN": 9.3e-15}, "its_range_among_the_hybrids_in_decades": 0.1, "in_HSE06": {"coupling_eV_per_u½Å": 0.054, "coupling_taken_at": "Re_Ti(0)", "Sommerfeld_factor_at_300_K": 1.2, "coefficient_at_300_K_cm³_per_s": 1.8e-07, "cross_section_cm²": {"150 K": 2.5e-14, "450 K": 1.1e-14}, "its_activation_energy_near_300_K_eV": -0.02}}, "hole_capture": {"reaction": "Re_Ti(0) + h⁺ → Re_Ti(+1)", "centre": "neutral", "energy_released_eV": {"HSE06": 2.47, "DD-r²SCAN": 2.6, "HISS": 2.84, "r²SCAN": 1.85}, "barrier_rests_on_an_extended_curve_in": "HSE06, DD-r²SCAN, HISS and r²SCAN", "Marcus's_barrier_eV": {"HSE06": 0.7, "DD-r²SCAN": 0.8, "HISS": 0.78, "r²SCAN": 0.52}, "emitted_light_eV": {"HSE06": 1.56, "DD-r²SCAN": 1.68, "HISS": 1.78, "r²SCAN": 1.15}, "its_width_at_0_K_eV": {"HISS": 0.6}, "absorbed_light_that_frees_the_carrier_eV": {"HSE06": 3.34, "DD-r²SCAN": 3.49, "HISS": 3.86}, "direct_multiphonon_cross_section_at_300_K_cm²": {"HSE06": 7.2e-21, "DD-r²SCAN": 1.2e-21, "HISS": 1e-21, "r²SCAN": 3.1e-19}, "its_range_among_the_hybrids_in_decades": 0.9, "in_HSE06": {"coupling_eV_per_u½Å": 0.012, "coupling_taken_at": "Re_Ti(+1)", "Sommerfeld_factor_at_300_K": 1.0, "coefficient_at_300_K_cm³_per_s": 4.7e-14, "cross_section_cm²": {"150 K": 3.2e-21, "450 K": 2.7e-20}, "its_activation_energy_near_300_K_eV": 0.06}}, "agreement_between_methods": {"the_level_lies": {"in the gap's upper half": "HSE06, DD-r²SCAN, HISS and r²SCAN"}, "the_lower_barrier_on_the_curves_is": {"the electron's": "HSE06, DD-r²SCAN, HISS and r²SCAN"}, "the_electron's_capture_is": {"inverted": "HSE06, DD-r²SCAN and HISS", "not inverted": "r²SCAN"}, "the_hole's_capture_is": {"inverted": "HSE06, DD-r²SCAN, HISS and r²SCAN"}, "range_of_λ_among_the_hybrids_as_percent_of_its_mean": 15}, "atoms_in_HSE06": {"orbital_that_takes_the_carrier": "By Löwdin's projections at x = 0.5 and one k-point, which can make like atoms differ, it has 54% on Re1 (mostly d), 7% on O1 (mostly p), 7% on O2 (mostly p), 6% on O3 (mostly p) and 6% on O4 (mostly p), and 2% on the half of the atoms that is furthest from the defect.", "bonds_and_near_distances_that_change_most_Å_from_+1_to_0": ["Ti4–O2 2.071 → 1.948", "Ti3–O1 2.075 → 1.952", "Ti2–O3 2.031 → 1.918", "Ti1–O4 2.021 → 1.911", "O1–Re1 1.905 → 1.980", "Ti1–O7 1.905 → 1.977"], "columns": "atom | place at x = 0, in Å from the defect's middle | move to x = 1, in Å | moments at x = 0 and 1, in μB | Bader charges likewise", "nearest_atoms": ["Re1 | 0.00 0.00 0.00 | 0.00 0.00 0.00 | 1.32 2.00 | 2.65 2.35", "O1 | -1.29 -1.41 0.05 | -0.05 -0.06 0.01 | 0.07 0.09 | -1.29 -1.32", "O2 | -1.39 1.31 -0.06 | -0.07 0.03 -0.01 | 0.07 0.09 | -1.29 -1.32", "O3 | 1.43 -1.30 0.03 | 0.04 -0.04 0.01 | 0.06 0.08 | -1.30 -1.32", "O4 | 1.32 1.41 -0.07 | 0.03 0.06 -0.01 | 0.06 0.08 | -1.30 -1.32", "O5 | 0.02 0.08 1.98 | 0.00 0.01 0.00 | 0.09 0.10 | -1.31 -1.33", "O6 | 0.00 -0.08 -2.00 | 0.00 -0.01 0.00 | 0.07 0.08 | -1.30 -1.32", "Sr1 | 2.76 -0.01 -1.96 | 0.00 0.00 0.01 | 0.01 0.01 | 1.64 1.64", "Sr2 | 2.75 -0.01 2.02 | 0.00 0.01 0.00 | 0.01 0.01 | 1.64 1.64", "Sr3 | -0.04 2.80 -1.95 | -0.01 -0.01 0.01 | 0.01 0.01 | 1.64 1.64", "Sr4 | -0.02 -2.80 -1.95 | -0.01 0.00 0.01 | 0.01 0.01 | 1.64 1.64", "Sr5 | -2.82 0.01 -1.95 | 0.00 -0.01 0.01 | 0.01 0.01 | 1.64 1.64", "Sr6 | -0.04 2.78 2.01 | 0.00 -0.01 0.00 | 0.01 0.01 | 1.64 1.64", "Sr7 | -0.03 -2.79 2.01 | -0.01 0.01 -0.01 | 0.01 0.01 | 1.64 1.64", "Ti1 | 2.76 2.82 0.06 | -0.03 -0.05 -0.01 | 0.01 0.04 | 2.41 2.40", "Ti2 | 2.77 -2.82 0.05 | -0.04 0.04 0.00 | 0.01 0.04 | 2.41 2.40", "Ti3 | -2.81 -2.81 0.05 | 0.02 0.05 0.00 | 0.01 0.04 | 2.40 2.40", "Ti4 | -2.84 2.79 0.05 | 0.03 -0.04 0.00 | 0.01 0.04 | 2.40 2.40", "O7 | 4.19 4.08 0.04 | 0.02 0.01 0.00 | 0.00 0.00 | -1.34 -1.35"]}, "curves_in_HSE06": {"columns": "x | Q in u½Å | the cell's energy in eV above its own minimum, of Re_Ti(+1) | of Re_Ti(0). Brackets mark a point that the curve leaves out, as one charge's electrons are changing their state there or before it, and a dash one that wasn't obtained.", "points": ["-2.04 | -2.96 | 2.588 | –", "-1.50 | -2.18 | 1.403 | –", "-0.99 | -1.44 | 0.604 | (1.729)", "-0.48 | -0.70 | 0.141 | 1.159", "0.00 | 0.00 | 0.000 | 0.558", "0.25 | 0.36 | 0.038 | 0.321", "0.50 | 0.73 | 0.152 | 0.146", "0.75 | 1.09 | 0.342 | 0.037", "1.00 | 1.45 | (0.601) | 0.000", "1.49 | 2.16 | (1.199) | 0.151", "1.96 | 2.85 | – | 0.619", "2.42 | 3.51 | – | 1.423", "2.87 | 4.17 | – | 2.629"]}, "host_crystal": {"primitive_cell_Å": ["-5.5178 0.0000 0.0000", "0.0000 -5.5178 0.0000", "2.7589 2.7589 3.9129"], "supercell_matrix": [[-2, 1, 0], [-1, -1, 1], [2, 1, 3]], "nearest_image_Å": 12.3, "means_over_directions_in_r²SCAN": {"optical_permittivity": 5.65, "static_permittivity": 335.0, "mean_longitudinal_optical_phonon_meV": 91}, "masses_of_one_band_and_valley_in_HSE06": {"electron": {"density_of_states": 1.0, "harmonic_mean": 0.59}, "hole": {"density_of_states": 3.2, "harmonic_mean": 1.2}}}, "notes_on_the_results": {"notes_with_values_in_HSE06_unless_they_name_another_method": ["In HSE06, DD-r²SCAN and r²SCAN the carrier changes its orbital on the defect between the minima. The curves keep to one orbital, so barriers beyond that change are less sure.", "In the search for starts, HSE06's perfect cell of this host gained energy by distorting, and a defect's two charges may take unequal parts of that gain."]}, "run_times": ["HSE06 relaxation and search for lower electronic states in our DFT code, 3 runs (130 atoms): 29 to 32 s each on one H100.", "HSE06 in our DFT code: both charges' relaxations, the points of both curves, and the searches for lower electronic states (130 atoms): 286 s on one H100.", "HSE06 relaxation of the perfect supercell, and band edges in the primitive cell, in our DFT code (130 atoms): 22 s on one H100.", "HSE06 electron–phonon couplings with the band edges in our DFT code (130 atoms): 139 s on one H100.", "DD-r²SCAN in our DFT code: both charges' relaxations, the points of both curves, and the searches for lower electronic states (130 atoms): 346 s on one H100.", "DD-r²SCAN relaxation of the perfect supercell, and band edges in the primitive cell, in our DFT code (130 atoms): 32 s on one H100.", "HISS in our DFT code: both charges' relaxations, the points of both curves, and the searches for lower electronic states (130 atoms): 338 s on one H100.", "HISS relaxation of the perfect supercell, and band edges in the primitive cell, in our DFT code (130 atoms): 38 s on one H100.", "r²SCAN in our DFT code: both charges' relaxations, the points of both curves, and the searches for lower electronic states (130 atoms): 934 s on 32 vCPUs (AMD EPYC 9755).", "r²SCAN relaxation of the perfect supercell, and band edges in the primitive cell, in our DFT code (130 atoms): 18 s on 32 vCPUs (Intel Xeon)."]}